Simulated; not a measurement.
{"formula": "Sc9Se2", "space_group": "Cmc2_1", "property": "relaxed structure and formation energy", "method": {"name": "r²SCAN", "program": "dft", "known_error": "On alloys and other crystals with few anions or none in our tests, it missed measured formation enthalpies by 0.05 eV per atom and volumes by 1.5% on average. Its competing phases and elements may have used any of our builds. Put on one zero, their energies agreed within 0.13 meV per atom in nine of ten, but about one magnetic run in fifty ended in another state."}, "notes": ["A learned potential took the relaxation's first steps, and DFT finished it. No distortion of lower symmetry was looked for, except any that an order of spins or orbitals brings, so the crystal may be unstable against one.", "The hull is built from a list of measured and predicted phases of these elements, in the same method. Most of those were relaxed by a learned potential and then loosely by DFT, which in a few left the potential's cell as it was.", "In our tests the cohesive energies of 22 transition metals missed by 0.4 eV per atom on average, and a compound carries its elements' errors in proportion.", "The states at the Fermi level are averaged over about 0.1 eV.", "A label such as Sc1 counts that element's sites, in the structure's order.", "The formation energy is relative to hcp Sc (ferromagnetic in r²SCAN, unlike the real metal; the moments lower that metal by about 40 meV per Sc atom) and trigonal Se.", "Our list of phases has no other structure of this formula, so none was compared."], "caution": "Some of these results are doubtful; see the notes after them.", "values": {"formation_energy_eV_per_atom": -0.623, "energy_above_hull_meV_per_atom": 45, "cohesive_energy_eV_per_atom": 4.38, "band_gap_eV": 0.0, "states_at_fermi_level_per_eV_per_atom": 0.7, "unenhanced_sommerfeld_coefficient_mJ_per_K2_per_mol_of_atoms": 1.66, "density_g_per_cm3": 3.83, "volume_Å3_per_atom": 22.18, "magnetic_order": "ferrimagnetic", "kind_of_order_is_decided_in_this_method": false, "net_moment_μB_per_formula_unit": 0.11, "dimensions_of_bonding": 3, "is_polar": true, "nearest_neighbours_Å": {"Sc–Se": 2.78, "Sc–Sc": 2.95}, "neighbours": {"Sc1 and Sc6": "4 Se at 2.88 to 2.91 Å and 10 Sc at 3.15 to 3.75 Å", "Sc2": "2 Se at 2.79 Å and 9 Sc at 3.06 to 3.46 Å", "Sc3 and Sc8": "11 Sc at 2.95 to 3.50 Å", "Sc4, Sc7 and Sc9": "2 Se at 2.78 to 2.82 Å and 12 Sc at 3.06 to 3.74 Å", "Sc5 and Sc10": "4 Se at 2.90 to 2.99 Å and 11 Sc at 3.29 to 3.75 Å", "Sc11 and Sc12": "10 Sc at 2.95 to 3.30 Å and 1 Se at 2.97 to 2.98 Å", "Sc13": "2 Se at 2.83 and 3.18 Å and 10 Sc at 3.09 to 3.43 Å", "Sc14": "2 Se at 2.84 and 3.20 Å and 11 Sc at 3.07 to 3.72 Å", "Se1 and Se2": "9 Sc at 2.78 to 3.20 Å"}, "lowest_mixture_of_other_formulas": [{"formula": "Sc", "share_of_atoms": 0.636}, {"formula": "ScSe", "space_group": "P6_3/mmc", "share_of_atoms": 0.364, "formation_energy_eV_per_atom": -1.836, "structure_is_by_analogy": true}], "energy_above_that_mixture_meV_per_atom": 45}, "structure": {"cell": {"a": 7.475, "b": 15.398, "c": 16.959}, "sites": [["Sc", "4a", 0, 0.008, 0], ["Sc", "4a", 0, 0.0668, 0.197], ["Sc", "4a", 0, 0.1366, 0.7622], ["Sc", "4a", 0, 0.1825, 0.369], ["Sc", "4a", 0, 0.2318, 0.577], ["Sc", "4a", 0, 0.2601, 0.0665], ["Sc", "4a", 0, 0.3251, 0.8617], ["Sc", "4a", 0, 0.388, 0.3008], ["Sc", "4a", 0, 0.4233, 0.7034], ["Sc", "4a", 0, 0.4805, 0.4892], ["Sc", "8b", 0.2198, 0.0146, 0.3419], ["Sc", "8b", 0.2181, 0.2353, 0.2239], ["Sc", "8b", 0.2188, 0.422, 0.1397], ["Sc", "8b", 0.2245, 0.1702, 0.9241], ["Se", "8b", 0.249, 0.3813, 0.5848], ["Se", "8b", 0.2487, 0.368, 0.9807]], "relaxed_in": "r²SCAN", "before_relaxation": {"source": "a guess, made by putting other elements into another crystal's structure, and relaxing or resizing it with learned potentials", "space_group": "Cmc2_1", "cell": {"a": 7.543, "b": 15.278, "c": 16.95}, "sites": [["Sc", "4a", 0, 0.0075, 0], ["Sc", "4a", 0, 0.068, 0.1931], ["Sc", "4a", 0, 0.1366, 0.7586], ["Sc", "4a", 0, 0.1842, 0.3677], ["Sc", "4a", 0, 0.2313, 0.574], ["Sc", "4a", 0, 0.2596, 0.0609], ["Sc", "4a", 0, 0.3264, 0.8593], ["Sc", "4a", 0, 0.3907, 0.2977], ["Sc", "4a", 0, 0.4211, 0.6992], ["Sc", "4a", 0, 0.4814, 0.4848], ["Sc", "8b", 0.2174, 0.0173, 0.3396], ["Sc", "8b", 0.2186, 0.2351, 0.2206], ["Sc", "8b", 0.2193, 0.4228, 0.137], ["Sc", "8b", 0.2213, 0.1698, 0.9202], ["Se", "8b", 0.2477, 0.3795, 0.5805], ["Se", "8b", 0.2487, 0.3694, 0.9787]]}}, "notes_on_the_results": {"notes": ["Through their 1 to 4 Se, Sc1, Sc2, Sc4 to Sc7 and Sc9 to Sc14 each share edges with 0 to 8 Sc, and corners with 8 to 16 Sc (Sc–Se–Sc 62 to 147°).", "The ScSe in the mixture lies 33 meV per atom below a measured form, which is in space group Fm-3m (COD 1537916).", "The relaxed crystal is itself among the listed phases, one built by analogy with a form of Sc₉Te₂.", "The magnetic order is undecided, since the lowest states are too close to rank with confidence. DFT often gives a metal weak moments that the real one lacks, so this one's may not be real."]}, "run_times": {"relaxation_and_ground_state": ["The learned potential PET-MAD, first guess at the structure, which DFT may not use (44 atoms): 17 s on 4 vCPUs (AMD EPYC).", "r²SCAN single point, 77 runs: from 23 s (44 atoms, 48 k-points, light settings) to 12 min (44 atoms, 48 k-points, spin-polarised, light settings) on 16 vCPUs, summing to 4.5 h.", "r²SCAN relaxation (44 atoms, 48 k-points, spin-polarised, 5 steps): 3.6 min on 16 vCPUs (AMD EPYC).", "r²SCAN single point with band energies (44 atoms, 120 k-points, bands at 59 k-points, spin-polarised): 11 min on 16 vCPUs (Intel Xeon).", "Together these used 76 vCPU-hours."]}}